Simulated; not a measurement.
{"formula": "EuF3", "space_group": "Pnma", "property": "relaxed structure and ground state", "method": {"name": "optB88-vdW", "program": "VASP 6.6.1", "in_general": "The crystal is relaxed with density functional theory in VASP, a plane-wave PAW code, using optB88-vdW, a nonlocal van der Waals functional, with spin. DFT starts from a learned potential's guess (PET-MAD or PET-OMat) where that lies near the starting structure, and from the starting structure too where the guess goes far. A few collinear magnetic orders are tried wherever a moment survives, and the relaxation keeps the starting symmetry unless such an order lowers it. All this is at 0 K, for perfectly ordered crystals, without zero-point energy, spin–orbit coupling or a Hubbard U. VASP gives the energies, forces and stresses, and our own optimiser moves the atoms and the cell, with the stress corrected for the finite cutoff.", "caveats": ["The ground state's runs didn't search the filling of the open d or f shell, so a state of lower energy, perhaps with a gap, may have been missed."]}, "caution": "Some of these results are doubtful; see the notes after them.", "structure": {"cell": {"a": 6.678, "b": 7.061, "c": 4.386}, "sites": [["Eu", "4c", 0.1338, 0.25, 0.0616], ["F", "4c", 0.4825, 0.25, 0.9266], ["F", "8d", 0.1654, 0.5657, 0.8971]], "relaxed_in": "optB88-vdW", "starting_structure": "a measured one from the Crystallography Open Database", "before_relaxation": {"space_group": "Pnma", "cell": {"a": 6.616, "b": 7.013, "c": 4.392}, "sites": [["Eu", "4c", 0.135, 0.25, 0.063], ["F", "4c", 0.478, 0.25, 0.924], ["F", "8d", 0.171, 0.565, 0.893]]}}, "values": {"volume_Å3_per_atom": 12.93, "density_g_per_cm3": 6.71, "formation_energy_eV_per_atom": -3.875, "band_gap_eV": 0.0, "magnetic_order": "ferromagnetic", "net_spin_moment_μB_per_formula_unit": 6.0, "largest_atomic_spin_moment_μB": 5.94}, "measured": ["Measured at an unlisted temperature: a = 6.616 Å, b = 7.013 Å and c = 4.392 Å (Journal of Alloys and Compounds 347, 1, 2002; COD 1532444). The relaxed volume is 1.5% larger. In the measured cell, the relaxed fractional coordinates put every atom within 0.05 Å of its measured place."], "notes_on_the_results": {"notes": ["Relaxed EuF₃: space group Pnma, 16 atoms in the primitive cell, 12.93 Å³ per atom, 6.71 g/cm³", "Neighbours: Eu has 9 F at 2.35 to 2.46 Å. F1 has 3 Eu (1 at 2.37, 1 at 2.40 and 1 at 2.46 Å). F2 has 3 Eu (1 at 2.35, 1 at 2.38 and 1 at 2.39 Å). The shortest Eu–Eu distance is 3.73 Å.", "Formation energy: −3.875 eV per atom, from bcc Eu (space group Im-3m, antiferromagnetic in optB88-vdW) and F₂ molecules.", "A moment of about 6 μB marks Eu as trivalent, or nearly so. The real trivalent ion has no moment in its ground state, since its orbital moment, which is left out here, cancels its spin. Functionals also tend to put its one empty majority-spin 4f level too low, which can make a gap far too narrow.", "Magnetism: ferromagnetic, with a net moment of 6.00 μB per formula unit (μ₀M = 1.352 T). The moments within atomic spheres, whose radii are about 0.4 of each atom's shortest bond and so grow with it, are Eu 5.94, F2 −0.03 μB.", "This is the lowest state found from 12 collinear starts (one more did not converge). On the structure relaxed from parallel spins, rougher runs with fewer k-points give the states these energies in meV per Eu, by the share of Eu–Eu pairs that are opposed: parallel, 0; all at 3.73 Å, all at 3.99 Å, none at 4.39 Å and none at 4.44 Å, +14.5; none at 3.73 Å, half at 3.99 Å, none at 4.39 Å and half at 4.44 Å, +17.7; half at 3.73 Å, half at 3.99 Å, none at 4.39 Å and half at 4.44 Å, +17.9. With each relaxed and with the full k-points, the best other state lies 14.5 meV per Eu higher. The list leaves out further states, from +21 up.", "Band gap (optB88-vdW): none, as the valence and conduction bands overlap, by at least 0.05 eV. The density of states at the Fermi level, averaged over about 0.1 eV, is 2.22 per eV per atom. Its spin polarisation is 100%, in favour of the majority spin. It is a half-metal: the minority spin has a gap of 5.04 eV, with the Fermi level 1.12 eV above the gap's lower edge. But optB88-vdW puts europium's filled 4f states too high, which often closes a gap, and makes what is said of the two spins unreliable. The electrons here nearly fill whole bands, so the real crystal may well be a semiconductor."], "on_the_method": {"caveats": ["A moment of about 6 μB marks Eu as trivalent, or nearly so. The real trivalent ion has no moment in its ground state, since its orbital moment, which is left out here, cancels its spin. Functionals also tend to put its one empty majority-spin 4f level too low, which can make a gap far too narrow.", "The density of states at the Fermi level, averaged over about 0.1 eV, is 2.22 per eV per atom. Its spin polarisation is 100%, in favour of the majority spin. It is a half-metal: the minority spin has a gap of 5.04 eV, with the Fermi level 1.12 eV above the gap's lower edge. But optB88-vdW puts europium's filled 4f states too high, which often closes a gap, and makes what is said of the two spins unreliable."]}}, "run_times": {"this_calculation": ["VASP, optB88-vdW single point, 16 runs (spin-polarised): from 1.8 min (16 atoms, 24 k-points, light settings) to 2.3 h (32 atoms, 32 k-points, light settings) on 32 vCPUs, summing to 9.2 h.", "The learned potential PET-OMat, finite-difference Hessian to precondition DFT's relaxation, 3 runs (16 atoms): 10 to 11 s each on 4 vCPUs, summing to 32 s.", "VASP, optB88-vdW relaxation, 3 runs (16 atoms, spin-polarised): from 8.3 min (90 k-points, 3 steps) to 27 min (90 k-points, 7 steps) on 32 vCPUs, summing to 53 min.", "VASP, optB88-vdW single point, unfinished (64 atoms, 20 k-points, spin-polarised, light settings): 10 h on 32 vCPUs (Intel Xeon).", "VASP, optB88-vdW single point with band energies (16 atoms, 224 k-points, bands at 156 k-points, spin-polarised): 15 min on 32 vCPUs (AMD EPYC).", "Together these used 651 vCPU-hours."]}}